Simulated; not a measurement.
{"formula": "Hf2Fe12P7", "space_group": "P-6", "property": "Bader charges", "method": {"name": "r²SCAN, with Bader's analysis of the density", "program": "our DFT code", "known_error": "In our tests on over 100 crystals, our DFT code's and VASP's mean charges of an element differed by 0.01 e in the median, and by about 0.3 e at most, in perchlorates, where our DFT code's match a calculation with all the electrons."}, "notes": ["Sites are numbered by element in the order of the structure's list, and are given only where an element's atoms differ by 0.05 e or more.", "A Bader charge is not an oxidation state: in a salt it's usually smaller, and in an alloy it also counts how the atoms share the space.", "Our own script averages the atoms' charges, and gives any maximum of the density on a bond between two like atoms of a non-metal or metalloid to those atoms.", "Electrons between the atoms, as in an electride, count as an atom's unless the density has a maximum there.", "The values leave out spin–orbit coupling.", "The remaining notes are on the crystal's structure and ground state.", "r²SCAN puts the magnetic metals Cr, Fe and Co too low in energy beside many of their compounds, so one that has been made can seem unstable, most of all where that element is among its competing phases.", "r²SCAN can give a metal moments that are too large, or that the real one lacks, and can choose the wrong order."], "caution": "The crystal's structure or ground state is in some doubt; see the notes after the results.", "structure": {"cell": {"a": 8.82, "c": 3.616}, "sites": [["Hf", "1a", 0, 0, 0], ["Hf", "1d", "1/3", "2/3", 0.5], ["Fe", "3j", 0.0934, 0.3938, 0], ["Fe", "3j", 0.3848, 0.2113, 0], ["Fe", "3k", 0.0522, 0.7694, 0.5], ["Fe", "3k", 0.5448, 0.1164, 0.5], ["P", "1e", "2/3", "1/3", 0], ["P", "3j", 0.0857, 0.6364, 0], ["P", "3k", 0.2562, 0.043, 0.5]], "relaxed_in": "r²SCAN", "starting_structure": "a calculated one from the Materials Cloud three-dimensional crystals database, as copied in the data set Massive Atomic Diversity"}, "values": {"mean_charges_e": {"Hf": 1.83, "Fe": 0.24, "P": -0.93}, "charges_of_unlike_sites_e": {"Fe1": 0.13, "Fe2": 0.19, "Fe3": 0.06, "Fe4": 0.57, "P1": -0.84, "P2": -0.93, "P3": -0.96}, "mean_basin_volumes_Å3": {"Hf": 12.5, "Fe": 10.1, "P": 14.0}}, "ground_state": {"method": "r²SCAN", "program": "our DFT code", "energy_above_hull_meV_per_atom": 8, "magnetic_order": "ferrimagnetic", "kind_of_order_is_decided_in_this_method": false}, "notes_on_the_results": {"notes": ["The remaining notes are on the crystal's structure and ground state.", "The magnetic order is undecided, since the lowest states are too close to rank with confidence."]}, "run_times": {"this_property": ["Our DFT code, r²SCAN single point with Bader charges (21 atoms, 504 k-points, spin-polarised): 2.9 min on 16 vCPUs (AMD EPYC)."]}}